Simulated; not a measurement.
{"series": "SiI3CH3* → SiI2CH3* + I*, on the clean faces of conductors", "what_changes": "the face", "about": "These values are gathered from the members' own records, and the series may have further members that aren't given here. A pair of members is compared in the methods that have both. The methods disagree on it if two put it in opposite orders, each by more than any stated margin, and it's otherwise too close to tell if one is within that margin. Signs are counted likewise. A percentage is null where the mean size is within the margin. Agreement between methods doesn't show that they're right.", "quantities": [{"quantity": "the reaction's energy, in eV"}, {"quantity": "the barrier, as the rise from the reactants to the highest of them, the top and the products, in eV", "methods_and_checks": ["Plane-wave PAW DFT. rev-vdW-DF2 made the structures and vibrations, from starts that learned potentials proposed, and r²SCAN+rVV10, optB88-vdW and RPBE are single points on those structures. optB88-vdW is close kin to rev-vdW-DF2, so their agreement shows little, and RPBE has no dispersion, so it binds large fragments too weakly. A star marks what is adsorbed. Each fragment is alone in its cell on a clean face, where a film that grows is crowded and rough. Energies are electronic, with no zero-point energy unless they say so. Against 15 barriers of small molecules on Ru, Rh, Ir and NiAl, derived from measurements (three are those of functionals that match molecular beams, one of them RPBE), the mean absolute error was 0.41 eV (46% of the mean size) in rev-vdW-DF2, 0.50 (55%) in r²SCAN+rVV10, 0.35 (39%) in optB88-vdW and 0.16 (18%) in RPBE. On average rev-vdW-DF2 put the 7 from the gas 0.56 eV (77%) too low, the 5 splittings on the surface 0.29 eV (31%) too low and the 3 recombinations 0.28 eV (22%) too high. In rev-vdW-DF2, 29 differences between them of over 0.2 eV (0.87 on average) were 58% off, and 86% had the right sign. So rev-vdW-DF2 missed our pass mark (0.2 eV and 25%, with differences under 50% off and 85% right in sign). RPBE met it. Trends between faces are barely tested. No measured case had a halogen, a precursor or a large ligand, or was on Mo or a silicide."], "members": [{"member": "C49-TiSi₂(021)", "note": "SiI3CH3* is taken as it lands from the gas, with no full bond from its Si to the slab. A form with one may be much lower, and may be the one in which it lands on another face.", "rev-vdW-DF2": 0.04, "r²SCAN+rVV10": 0.1, "optB88-vdW": 0.05, "RPBE": 0.29}, {"member": "C54-TiSi₂(111)", "note": "SiI3CH3* is taken as it lands from the gas, with no full bond from its Si to the slab. A form with one may be much lower, and may be the one in which it lands on another face.", "rev-vdW-DF2": 0.27, "r²SCAN+rVV10": 0.35, "optB88-vdW": 0.31, "RPBE": 0.33}, {"member": "C54-TiSi₂(131)", "note": "Further bonds part past its top. On PET-MAD the molecule broke as it landed in 17 of 112 tries, so it probably also has a faster way to split than this one.", "rev-vdW-DF2": 0.01, "r²SCAN+rVV10": 0.01, "optB88-vdW": 0.0, "RPBE": 0.01}, {"member": "Cu(111)", "note": "SiI3CH3* is taken as it lands from the gas, with no full bond from its Si to the slab. A form with one may be much lower, and may be the one in which it lands on another face.", "rev-vdW-DF2": 0.05, "r²SCAN+rVV10": 0.06, "optB88-vdW": 0.08, "RPBE": 0.18}, {"member": "HfSi(210)", "note": "In DFT a rough band between a minimum of the reactants and one of the products showed no saddle above both, so the top is the highest minimum on it. On PET-MAD the molecule broke as it landed in 30 of 112 tries, so it probably also has a faster way to split than this one.", "rev-vdW-DF2": 0.0, "r²SCAN+rVV10": 0.0, "optB88-vdW": 0.0, "RPBE": 0.0}, {"member": "Mo₃Si(110)", "rev-vdW-DF2": 0.21, "r²SCAN+rVV10": 0.14, "optB88-vdW": 0.17, "RPBE": 0.04}, {"member": "Mo₅Si₃(110)", "note": "The reactants are still whole on both sides of this saddle, so it only changes how they're bound. SiI3CH3* is taken as it lands from the gas, with no full bond from its Si to the slab. A form with one may be much lower, and may be the one in which it lands on another face.", "rev-vdW-DF2": 0.14, "r²SCAN+rVV10": 0.19, "optB88-vdW": 0.13, "RPBE": 0.32}, {"member": "NbSi₂(10-12)", "note": "SiI3CH3* is taken as it lands from the gas, with no full bond from its Si to the slab. A form with one may be much lower, and may be the one in which it lands on another face. ", "rev-vdW-DF2": 0.2, "r²SCAN+rVV10": 0.26, "optB88-vdW": 0.25, "RPBE": 0.31}, {"member": "PtSi(011)", "note": "SiI3CH3* is taken as it lands from the gas, with no full bond from its Si to the slab. A form with one may be much lower, and may be the one in which it lands on another face.", "rev-vdW-DF2": 0.15, "r²SCAN+rVV10": 0.14, "optB88-vdW": 0.23, "RPBE": 0.3}, {"member": "TaSi₂(10-12)", "note": "SiI3CH3* is taken as it lands from the gas, with no full bond from its Si to the slab. A form with one may be much lower, and may be the one in which it lands on another face. I* moves an atom of the slab by 1.39 Å, so it doesn't simply lie on the face as that was cut.", "rev-vdW-DF2": 0.29, "r²SCAN+rVV10": 0.37, "optB88-vdW": 0.31, "RPBE": 0.3}, {"member": "TiSi(210)", "note": "The saddle's mode hardly changes the reacting Si–I distance, so it's mainly another motion, such as a turn, a slide or an approach to the slab. ", "rev-vdW-DF2": 0.02, "r²SCAN+rVV10": 0.01, "optB88-vdW": 0.0, "RPBE": 0.0}, {"member": "Ti₅Si₃(0001)", "note": "The reactants are still whole on both sides of this saddle, so it only changes how they're bound. SiI3CH3* is taken as it lands from the gas, with no full bond from its Si to the slab. A form with one may be much lower, and may be the one in which it lands on another face. SiI3CH3* has no spin in r²SCAN+rVV10, which would make the slab a stronger magnet. Its energy includes rev-vdW-DF2's change with spin less the clean slab's, of 0.00 eV. SiI3CH3* had the program's warning on its electronic state: unconfirmed state. SiI2CH3* has no spin in r²SCAN+rVV10, which would make the slab a stronger magnet. Its energy includes rev-vdW-DF2's change with spin less the clean slab's, of -0.01 eV. SiI2CH3* had the program's warning on its electronic state: unconfirmed state. I* has no spin in r²SCAN+rVV10, which would make the slab a stronger magnet. Its energy includes rev-vdW-DF2's change with spin less the clean slab's, of -0.03 eV. I* had the program's warning on its electronic state: unconfirmed state. The top has no spin in r²SCAN+rVV10, which would make the slab a stronger magnet. Its energy includes rev-vdW-DF2's change with spin less the clean slab's, of 0.00 eV. The top had the program's warning on its electronic state: unconfirmed state. On PET-MAD the molecule broke as it landed in 59 of 112 tries, so it probably also has a faster way to split than this one.", "rev-vdW-DF2": 0.19, "r²SCAN+rVV10": 0.21, "optB88-vdW": 0.19, "RPBE": 0.21}, {"member": "ZrSi₂(021)", "note": "SiI3CH3* is taken as it lands from the gas, with no full bond from its Si to the slab. A form with one may be much lower, and may be the one in which it lands on another face.", "rev-vdW-DF2": 0.1, "r²SCAN+rVV10": 0.18, "optB88-vdW": 0.12, "RPBE": 0.0}, {"member": "hexagonal MoSi₂(10-11)", "note": "SiI3CH3* is taken as it lands from the gas, with no full bond from its Si to the slab. A form with one may be much lower, and may be the one in which it lands on another face. SiI2CH3* moves an atom of the slab by 1.09 Å, so it doesn't simply lie on the face as that was cut. I* moves an atom of the slab by 0.85 Å, so it doesn't simply lie on the face as that was cut. The top moves an atom of the slab by 0.86 Å, so it doesn't simply lie on the face as that was cut.", "rev-vdW-DF2": 0.3, "r²SCAN+rVV10": 0.34, "optB88-vdW": 0.34, "RPBE": 0.63}, {"member": "tetragonal MoSi₂(110)", "note": "The Si–I distance is already 3.28 Å in the minimum before this saddle, which is past what counts as a bond. On a rigid slab the saddle has no imaginary mode, so its lowest one is left out of the rates. ", "rev-vdW-DF2": 0.27, "r²SCAN+rVV10": 0.3, "optB88-vdW": 0.32, "RPBE": 0.3}, {"member": "tetragonal MoSi₂(112)", "note": "SiI3CH3* is taken as it lands from the gas, with no full bond from its Si to the slab. A form with one may be much lower, and may be the one in which it lands on another face.", "rev-vdW-DF2": 0.31, "r²SCAN+rVV10": 0.47, "optB88-vdW": 0.31, "RPBE": 0.35}, {"member": "tetragonal WSi₂(112)", "note": "SiI3CH3* is taken as it lands from the gas, with no full bond from its Si to the slab. A form with one may be much lower, and may be the one in which it lands on another face.", "rev-vdW-DF2": 0.28, "r²SCAN+rVV10": 0.43, "optB88-vdW": 0.29, "RPBE": 0.31}]}]}